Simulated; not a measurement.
{"formula": "SnS", "space_group": "Fddd", "property": "electric field gradients and quadrupole couplings", "method": {"name": "r²SCAN+rVV10", "program": "dft", "known_error": "In our tests on 74 crystals, 83 quadrupole couplings of various elements lay typically 10% from the measured ones, and within 25% four times in five, though small ones can be far off."}, "notes": ["The gradients are for atoms at rest. Vzz is the tensor's principal value of largest size. A coupling is the size of eQVzz/h, for the isotope's tabulated quadrupole moment Q (Stone, IAEA, INDC(NDS)-0833, 2021).", "Spin–orbit coupling is left out, which can move the gradients at and beside Sn. In our tests it moved some heavy elements' by next to nothing, and Bi's in Bi₂Se₃ by over half."], "caution": "The crystal's structure or ground state is in some doubt; see the notes after the results.", "values": {"sites": {"Sn": {"Vzz_1e21_V_per_m2": -12.5, "asymmetry": 0.52}, "S": {"Vzz_1e21_V_per_m2": -0.69, "asymmetry": 0.09, "Vzz_axis": "at 65° to its shortest bond (to Sn)", "isotope": "33S", "quadrupole_coupling_size_MHz": 1.16, "highest_NQR_line_MHz": 0.579}}}, "structure": {"origin_choice": 2, "cell": {"a": 7.451, "b": 9.211, "c": 11.519}, "sites": [["Sn", "16e", 0.3801, 0.125, 0.125], ["S", "16f", 0.125, 0.3253, 0.125]], "relaxed_in": "r²SCAN+rVV10", "starting_structure": "a calculated one from the Alexandria database"}, "ground_state": {"method": "r²SCAN+rVV10", "program": "dft", "energy_above_hull_meV_per_atom": 62, "magnetic_order": "none"}, "notes_on_the_results": {"notes": ["Among the atoms of S, Vzz lies along 2 different directions.", "By Löwdin's projections, S's p orbital along the axis of Vzz holds 1.56 electrons, and the two across it 1.53 each on average. These counts move charge from anions to cations, so they compare only between sites with like neighbours, and to about 0.03 electron. In our tests an imbalance of under 0.2 electron followed the gradient poorly.", "The remaining notes are on the crystal's structure and ground state.", "The crystal lies 62 meV per atom above another structure of this formula, a measured one (COD 8104281) in space group Pnma.", "In r²SCAN+rVV10, a gap as narrow as this crystal's is often half the real one, or less."]}, "run_times": {"this_property": ["r²SCAN+rVV10 single point with electric field gradients (8 atoms, 192 k-points): 12 s on 4 vCPUs (AMD EPYC).", "r²SCAN+rVV10 single point (8 atoms, 192 k-points): 16 s on 4 vCPUs (AMD EPYC).", "Together these used 1.9 vCPU-minutes."]}}